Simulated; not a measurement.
{"title": "Ligand exchange on a hydrogen-ended face, on Ge(111), with one H on each top Ge atom: ZnEt₂ binds at Ge–H and loses Et as C₂H₆", "sort": "ligand exchange on a hydrogen-ended face", "process": "Steps of this sort occur in a precursor's half-cycle of atomic layer deposition. These molecules and this surface are one of many combinations that were calculated for comparison, and need not be a working process.", "equation": "Ge–H* + ZnEt₂ → Ge–ZnEt* + C₂H₆", "notation": "A star marks what is bound to the surface. Et is ethyl.", "surface": "Ge(111), with one H on each top Ge atom", "molecules": ["ZnEt₂, diethylzinc (DEZ)", "C₂H₆, ethane"], "series": [{"series": "on several surfaces: ZnEt₂ binds at X–H and loses Et as C₂H₆", "what_changes": "the surface", "here": "Ge(111), with one H on each top Ge atom"}], "method": {"slab": "The slab was cut from the bulk crystal, with 3 bilayers and an H-capped back. The lowest bilayer and its H are held. The cell has r²SCAN+rVV10's own lattice constants. For this record DFT relaxed all but the 27 held atoms of the slab's 72 (Ge₅₄H₁₈), in a periodic cell of 12.00 by 12.00 Å at 120° (1.25 nm²) that is 27.5 Å high.", "dft": "Plane-wave PAW DFT in our DFT code, with a cutoff of 510 eV (around which the plane waves fade out), a 2×2 mesh of k-points shifted from Γ by 0.5 and 0.5 of a step, Gaussian smearing of 0.01 eV and a dipole correction. Each gas is one molecule in a box, at the same cutoff. Structures were converged on r²SCAN+rVV10's own forces, to 0.03 eV/Å unless a doubt says otherwise, by our optimiser, in which a learned potential only chooses the next point. Each energy is then a single point with a search for lower electronic states, magnetic ones included. The values in HSE06-D3(BJ), rev-vdW-DF2, RPBE and ωB97M-V are such single points on r²SCAN+rVV10's structures, and not those methods' own minima or saddles. RPBE has no dispersion term, so can put a state that dispersion binds, as it does a large adsorbed molecule, far too high.", "search": "Paths were searched with the potential PET-MAD (PET-MAD-S 1.6, learned from r²SCAN without spin), with D3(BJ) added. From 2 choices of reacting atoms it relaxed 224 poses with the bonds half made, tried to climb from 32 of them to saddles, and drove the bonds from 20 other starts, and found 20 paths, repeats included. A second learned potential made 155 further searches for saddles and relaxed 200 poses of the adsorbed gas. 5 of the lowest paths were then tried in DFT. The record gives one that runs downhill from the gas if there is one, and otherwise the lowest, preferring those without side reactions. Each saddle has a negative curvature in DFT, and was followed down on both sides. A lower path, or another reaction altogether, may exist. Any barrier between the gas and the path's start wasn't searched for in DFT.", "clusters": "A value “on a cluster” is the slab's in ωB97M-V, plus the named method's less ωB97M-V's on C4H20Ge4Zn, which is cut from each structure around the reacting atoms, with H on its 9 cut bonds. A gas is its own cluster. Those runs are our DFT code's, all-electron and scalar-relativistic, with the functionals in x2c-TZVPPall with added diffuse functions, and with no counterpoise correction. CCSD(T) is on restricted Hartree–Fock orbitals, with a frozen core and frozen natural orbitals, in x2c-TZVPPall, and MP2 adds the step to x2c-QZVPPall with diffuse functions, without extrapolating. Whatever the cluster leaves out, such as most of a molecule's binding by dispersion, stays the hybrid's. As a test of the cut, the change from r²SCAN+rVV10 to ωB97M-V in the barrier differs by 0.04 eV between cluster and slab, or 3% of that value.", "zero_point_terms": "They are harmonic, from the vibrations of 20 atoms at and around the reacting bonds, with all the others held. Each is for r²SCAN+rVV10's own states, and needn't suit a method whose value is between others.", "warnings": "The optimiser's points go through the program's interface for dynamics, which can warn of a trajectory's energy whenever the search jumps to an unrelated structure. A real change of electronic state at a given structure shows against its single point, and is then listed as a doubt."}, "known_errors": ["This sort of step hasn't been checked against measurements. Where 17 of our saddles' energies from the gas were set against experiments, mostly for small molecules on silicon and metals, r²SCAN+rVV10 was off by 0.38 eV on average (70% of their mean size), and too low in 16. On the same structures the error was 0.30 eV (55%) in rev-vdW-DF2, 0.28 eV (51%) in RPBE.", "In 97 random steps of this kind, searched with one potential, a second search with twice the tries found a path more than 0.1 eV lower, or one with no barrier, in 16, where barriers averaged 0.9 eV. Three slower ones hadn't ended, and neither search can find a mechanism that wasn't among its routes.", "On our structures, mostly of non-metals, VASP's single points repeated 133 of r²SCAN+rVV10's barriers to 0.008 eV on average (1% of their mean size), and 159 reaction energies to 0.012 eV (1%). A finer k-mesh moved such values by under 0.01 eV on average (under 1%), and by 0.17 eV at most.", "Energies are electronic ones, extrapolated to no smearing, with no zero-point, thermal or entropy terms and no spin–orbit coupling. They hold for this slab and coverage, and the slab's size wasn't varied for this case."], "reacting_bonds": {"site_and_mechanism": "at a GeH bonded to three Ge, with that group's own hydrogen", "bonds_to_form": ["H67–C82", "Zn73–Ge49"], "bonds_to_break": ["Ge49–H67", "Zn73–C82"]}, "outcome": "One saddle was found on the path.", "values": [{"quantity": "barrier", "definition": "The energy of the saddle less that of the adsorbed complex. The path itself starts 0.06 eV above the latter, and no barrier between those two was calculated.", "eV": {"r²SCAN+rVV10": 1.02, "CCSD(T) on a cluster": 1.3, "HSE06-D3(BJ)": 1.1, "rev-vdW-DF2": 1.01, "RPBE": 1.05, "ωB97M-V": 1.39}, "agreement": "The slab's 4 methods with dispersion span 0.38 eV, or 37% of r²SCAN+rVV10's value.", "zero_point_term_to_add_eV": {"r²SCAN+rVV10": -0.02}}, {"quantity": "saddle's energy from the gas", "definition": "The energy of the saddle less that of the reactants apart. It's negative where the saddle lies below the gas's level.", "eV": {"r²SCAN+rVV10": 0.6, "CCSD(T) on a cluster": 0.83, "HSE06-D3(BJ)": 0.56, "rev-vdW-DF2": 0.65, "RPBE": 1.39, "ωB97M-V": 0.94}, "agreement": "The slab's 4 methods with dispersion agree on the sign, and span 0.38 eV, or 63% of r²SCAN+rVV10's value. RPBE, without dispersion, has the same sign as r²SCAN+rVV10.", "zero_point_term_to_add_eV": {"r²SCAN+rVV10": -0.01}}, {"quantity": "reverse barrier", "definition": "The energy of the saddle less that of the path's end.", "eV": {"r²SCAN+rVV10": 2.09, "CCSD(T) on a cluster": 2.34, "HSE06-D3(BJ)": 2.19, "rev-vdW-DF2": 2.05, "RPBE": 2.18, "ωB97M-V": 2.42}, "agreement": "The slab's 4 methods with dispersion span 0.37 eV, or 18% of r²SCAN+rVV10's value.", "zero_point_term_to_add_eV": {"r²SCAN+rVV10": -0.15}}, {"quantity": "largest rise", "definition": "Each method's own largest rise from one state to a later one, between the reactants and the products, among the states that it calculated. In r²SCAN+rVV10 it's from the adsorbed complex to the saddle.", "eV": {"r²SCAN+rVV10": 1.02, "CCSD(T) on a cluster": 1.3, "HSE06-D3(BJ)": 1.1, "rev-vdW-DF2": 1.01, "RPBE": 1.39, "ωB97M-V": 1.39}, "agreement": "The slab's 4 methods with dispersion span 0.38 eV, or 37% of r²SCAN+rVV10's value.", "zero_point_term_to_add_eV": {"r²SCAN+rVV10": -0.02}}, {"quantity": "adsorption energy", "definition": "The energy of the adsorbed complex less that of the reactants apart. It's negative where the gas binds, before it reacts. Only places near the reacting sites were searched.", "eV": {"r²SCAN+rVV10": -0.42, "CCSD(T) on a cluster": -0.47, "HSE06-D3(BJ)": -0.54, "rev-vdW-DF2": -0.36, "RPBE": 0.35, "ωB97M-V": -0.45}, "agreement": "The slab's 4 methods with dispersion agree on the sign, and span 0.18 eV, or 43% of r²SCAN+rVV10's value. RPBE, without dispersion, has the opposite sign to r²SCAN+rVV10.", "zero_point_term_to_add_eV": {"r²SCAN+rVV10": 0.01}}, {"quantity": "reaction energy", "definition": "The energy of the products apart less that of the reactants apart. It's negative where the step releases energy. The surface after was relaxed from this path's end, and may not be in its lowest form.", "eV": {"r²SCAN+rVV10": -1.26, "CCSD(T) on a cluster": -1.24, "HSE06-D3(BJ)": -1.4, "rev-vdW-DF2": -1.24, "RPBE": -1.08, "ωB97M-V": -1.24}, "agreement": "The slab's 4 methods with dispersion agree on the sign, and span 0.16 eV, or 13% of r²SCAN+rVV10's value. RPBE, without dispersion, has the same sign as r²SCAN+rVV10.", "zero_point_term_to_add_eV": {"r²SCAN+rVV10": 0.11}}, {"quantity": "reaction energy before anything leaves", "definition": "The energy of the path's end less that of the reactants apart.", "eV": {"r²SCAN+rVV10": -1.5, "CCSD(T) on a cluster": -1.51, "HSE06-D3(BJ)": -1.63, "rev-vdW-DF2": -1.4, "RPBE": -0.78, "ωB97M-V": -1.49}, "agreement": "The slab's 4 methods with dispersion agree on the sign, and span 0.23 eV, or 15% of r²SCAN+rVV10's value. RPBE, without dispersion, has the same sign as r²SCAN+rVV10.", "zero_point_term_to_add_eV": {"r²SCAN+rVV10": 0.14}}, {"quantity": "desorption energy of what leaves", "definition": "The energy of the products apart less that of the path's end. It includes the surface's relaxation afterwards, and no barrier to it was searched for.", "eV": {"r²SCAN+rVV10": 0.24, "CCSD(T) on a cluster": 0.27, "HSE06-D3(BJ)": 0.23, "rev-vdW-DF2": 0.16, "RPBE": -0.3, "ωB97M-V": 0.25}, "agreement": "The slab's 4 methods with dispersion agree on the sign, and span 0.09 eV, or 38% of r²SCAN+rVV10's value. RPBE, without dispersion, has the opposite sign to r²SCAN+rVV10.", "zero_point_term_to_add_eV": {"r²SCAN+rVV10": -0.03}}], "rate_constants": {"about": "log₁₀ of rates in s⁻¹ over one saddle at one site, by harmonic transition-state theory. Each takes its method's energies, and r²SCAN+rVV10's quantum vibrations of the atoms that the zero-point terms cover, with those under 50 cm⁻¹ raised to that. The spread is that of the methods with dispersion. It isn't the whole error, since tunnelling, other paths, anharmonic motion and the other atoms' entropy are left out. None is given where a barrier is too low for the theory, or from a molecule that the method binds by under 3kT. They haven't been checked against measurements, and aren't rates of growth or etching.", "tables": [{"of": "From the gas over the saddle. It's for a free site and an ideal gas at 1 Torr, and holds while adsorbed molecules mostly desorb again. None is given where they would mostly fill the site.", "rates": [{"celsius": 100, "log10_per_second": {"r²SCAN+rVV10": -7.7, "CCSD(T) on a cluster": -10.8, "HSE06-D3(BJ)": -7.2, "rev-vdW-DF2": -8.4, "RPBE": -18.4, "ωB97M-V": -12.3}, "spread_in_decades": 5.1}, {"celsius": 200, "log10_per_second": {"r²SCAN+rVV10": -5.8, "CCSD(T) on a cluster": -8.3, "HSE06-D3(BJ)": -5.4, "rev-vdW-DF2": -6.4, "RPBE": -14.3, "ωB97M-V": -9.5}, "spread_in_decades": 4.1}, {"celsius": 300, "log10_per_second": {"r²SCAN+rVV10": -4.6, "CCSD(T) on a cluster": -6.6, "HSE06-D3(BJ)": -4.3, "rev-vdW-DF2": -5.1, "RPBE": -11.6, "ωB97M-V": -7.6}, "spread_in_decades": 3.3}, {"celsius": 400, "log10_per_second": {"r²SCAN+rVV10": -3.7, "CCSD(T) on a cluster": -5.4, "HSE06-D3(BJ)": -3.4, "rev-vdW-DF2": -4.1, "RPBE": -9.7, "ωB97M-V": -6.2}, "spread_in_decades": 2.8}]}, {"of": "From the adsorbed complex over the saddle. The molecule can desorb instead, so this doesn't rank gases by how readily they react.", "rates": [{"celsius": 100, "log10_per_second": {"r²SCAN+rVV10": -0.9, "CCSD(T) on a cluster": -4.7, "HSE06-D3(BJ)": -2.0, "rev-vdW-DF2": -0.8, "RPBE": null, "ωB97M-V": -5.9}, "spread_in_decades": 5.1}, {"celsius": 200, "log10_per_second": {"r²SCAN+rVV10": 2.0, "CCSD(T) on a cluster": -1.0, "HSE06-D3(BJ)": 1.1, "rev-vdW-DF2": 2.1, "RPBE": null, "ωB97M-V": -2.0}, "spread_in_decades": 4.1}, {"celsius": 300, "log10_per_second": {"r²SCAN+rVV10": 3.9, "CCSD(T) on a cluster": 1.4, "HSE06-D3(BJ)": 3.1, "rev-vdW-DF2": 3.9, "RPBE": null, "ωB97M-V": 0.6}, "spread_in_decades": 3.3}, {"celsius": 400, "log10_per_second": {"r²SCAN+rVV10": 5.2, "CCSD(T) on a cluster": 3.1, "HSE06-D3(BJ)": 4.6, "rev-vdW-DF2": 5.2, "RPBE": null, "ωB97M-V": 2.4}, "spread_in_decades": 2.8}]}, {"of": "Backwards from the path's end over the saddle. The molecule can desorb instead, so this doesn't rank gases by how readily they react.", "rates": [{"celsius": 100, "log10_per_second": {"r²SCAN+rVV10": -14.2, "CCSD(T) on a cluster": -17.6, "HSE06-D3(BJ)": -15.6, "rev-vdW-DF2": -13.7, "RPBE": null, "ωB97M-V": -18.7}, "spread_in_decades": 5.0}, {"celsius": 200, "log10_per_second": {"r²SCAN+rVV10": -8.7, "CCSD(T) on a cluster": -11.3, "HSE06-D3(BJ)": -9.8, "rev-vdW-DF2": -8.3, "RPBE": null, "ωB97M-V": -12.2}, "spread_in_decades": 3.9}, {"celsius": 300, "log10_per_second": {"r²SCAN+rVV10": -5.1, "CCSD(T) on a cluster": -7.2, "HSE06-D3(BJ)": -5.9, "rev-vdW-DF2": null, "RPBE": null, "ωB97M-V": -7.9}}, {"celsius": 400, "log10_per_second": {"r²SCAN+rVV10": -2.5, "CCSD(T) on a cluster": -4.3, "HSE06-D3(BJ)": -3.2, "rev-vdW-DF2": null, "RPBE": null, "ωB97M-V": -5.0}}]}]}, "notes": ["A separate search over sites and conformers found no product of this equation alone that lies more than 0.05 eV below this path's."], "states": {"about": "All of these are r²SCAN+rVV10's, unless a key names another method. An atom's number is its place in the cell, and a bonded neighbour is any atom within about 1.3 times the sum of the covalent radii, which at a saddle can be a mere contact. Energies count from the surface before the step, with any arriving gas far away. An imaginary wavenumber is from DFT's curvature along a direction that the optimiser's model gave, so its size is a lower limit. Stiff vibrations are the harmonic ones above 1300 cm⁻¹, of the atoms around the reacting bonds alone. Bader's charges are left out where their basins were doubtful, and on a slab with covalent bonds between like atoms, where their signs can mislead. Löwdin's are on another scale, and are too positive by the electrons that their orbitals miss, as their mean shows. A slab's gap and edges are those of the whole thin slab at its k-points, surface states and underside included, so they aren't the material's own. Those points omit Γ, so they can overstate even the slab's gap, and serve only to compare states. Where a molecule has no bound empty level, its LUMO is a state of its box. The dipole is the whole cell's, and is positive where its positive end is on top.", "in_order": [{"state": "the surface before the step", "is": "a minimum", "lengths_Å": {"Ge49–H67": 1.54}, "stiff_vibrations_per_cm": [2040], "bonded_neighbours_Å": {"Ge49": "H67 1.54, Ge43 2.44, Ge42 2.44, Ge40 2.44", "H67": "Ge49 1.54"}, "loewdin_charges_e": {"Ge49": 0.1, "H67": -0.02, "mean of all atoms": 0.03}, "gap_eV": {"r²SCAN+rVV10": 1.48, "HSE06-D3(BJ)": 1.82}, "band_edges_from_the_vacuum_eV": {"r²SCAN+rVV10": {"highest_filled": -4.68, "lowest_empty": -3.2}, "HSE06-D3(BJ)": {"highest_filled": -4.85, "lowest_empty": -3.02}}, "dipole_e_Å": 0.01}, {"state": "the arriving gas", "is": "a molecule of ZnC₄H₁₀", "lengths_Å": {"Zn73–C82": 1.93}, "bonded_neighbours_Å": {"Zn73": "C75 1.93, C82 1.93", "C82": "H87 1.10, H86 1.10, C81 1.53, Zn73 1.93"}, "loewdin_charges_e": {"Zn73": 1.12, "C82": -0.78, "mean of all atoms": 0.04}, "homo_lumo_gap_eV": {"r²SCAN+rVV10": 5.15, "HSE06-D3(BJ)": 5.59}}, {"state": "the adsorbed complex", "is": "a minimum off the path, the lowest that was found with the gas whole, which may lie at another site", "energy_eV": -0.42, "lengths_Å": {"Zn73–C82": 1.94, "Zn73–H67": 2.25, "Zn73–Ge49": 3.67}, "bonded_neighbours_Å": {"Ge49": "H67 1.55, Ge43 2.44, Ge40 2.44, Ge42 2.44", "H67": "Ge49 1.55", "Zn73": "C82 1.94, C75 1.94", "C82": "H86 1.10, H87 1.10, C81 1.53, Zn73 1.94"}, "loewdin_charges_e": {"Ge49": 0.1, "H67": -0.09, "Zn73": 1.14, "C82": -0.77, "mean of all atoms": 0.03}, "gap_eV": {"r²SCAN+rVV10": 1.48, "HSE06-D3(BJ)": 1.82}, "dipole_e_Å": -0.01}, {"state": "the path's start", "is": "a minimum", "energy_eV": -0.36, "lengths_Å": {"H67–C82": 3.14, "Zn73–Ge49": 3.78, "Ge49–H67": 1.55, "Zn73–C82": 1.94}}, {"state": "the saddle", "is": "a saddle", "energy_eV": 0.6, "lengths_Å": {"H67–C82": 1.68, "Zn73–Ge49": 2.73, "Ge49–H67": 1.9, "Zn73–C82": 2.1}, "angles_deg": {"Ge49–H67–C82": 172, "Zn73–C82–H67": 49, "H67–Ge49–Zn73": 35, "C82–Zn73–Ge49": 94}, "imaginary_wavenumber_per_cm": 1015, "bonded_neighbours_Å": {"Ge49": "H67 1.90, Ge43 2.45, Ge42 2.45, Ge40 2.46, Zn73 2.73", "H67": "Zn73 1.61, Ge49 1.90", "Zn73": "H67 1.61, C75 1.93, C82 2.10, Ge49 2.73", "C82": "H86 1.09, H87 1.09, C81 1.52, Zn73 2.10"}, "loewdin_charges_e": {"Ge49": -0.23, "H67": -0.01, "Zn73": 1.28, "C82": -0.65, "mean of all atoms": 0.03}, "gap_eV": {"r²SCAN+rVV10": 1.47, "HSE06-D3(BJ)": 1.81}, "dipole_e_Å": 0.28}, {"state": "the path's end", "is": "a minimum", "energy_eV": -1.5, "lengths_Å": {"H67–C82": 1.1, "Zn73–Ge49": 2.37, "Ge49–H67": 3.48, "Zn73–C82": 3.15}, "bonded_neighbours_Å": {"Ge49": "Zn73 2.37, Ge42 2.45, Ge40 2.45, Ge43 2.45", "H67": "C82 1.10", "Zn73": "C75 1.94, Ge49 2.37", "C82": "H86 1.09, H87 1.09, H67 1.10, C81 1.52"}, "loewdin_charges_e": {"Ge49": -0.4, "H67": 0.17, "Zn73": 1.08, "C82": -0.45, "mean of all atoms": 0.03}, "gap_eV": {"r²SCAN+rVV10": 1.45, "HSE06-D3(BJ)": 1.8}, "dipole_e_Å": 0.22}, {"state": "the surface after the step", "is": "a minimum", "lengths_Å": {"Zn73–Ge49": 2.37}, "bonded_neighbours_Å": {"Ge49": "Zn73 2.37, Ge43 2.45, Ge40 2.45, Ge42 2.45", "Zn73": "C75 1.94, Ge49 2.37"}, "loewdin_charges_e": {"Ge49": -0.4, "Zn73": 1.06, "mean of all atoms": 0.03}, "gap_eV": {"r²SCAN+rVV10": 1.45, "HSE06-D3(BJ)": 1.8}, "band_edges_from_the_vacuum_eV": {"r²SCAN+rVV10": {"highest_filled": -4.48, "lowest_empty": -3.02}, "HSE06-D3(BJ)": {"highest_filled": -4.66, "lowest_empty": -2.86}}, "dipole_e_Å": 0.15}, {"state": "the leaving gas", "is": "a molecule of C₂H₆", "lengths_Å": {"H67–C82": 1.09}, "bonded_neighbours_Å": {"H67": "C82 1.09", "C82": "H67 1.09, H86 1.09, H87 1.09, C81 1.52"}, "loewdin_charges_e": {"H67": 0.2, "C82": -0.44, "mean of all atoms": 0.04}, "homo_lumo_gap_eV": {"r²SCAN+rVV10": 8.37, "HSE06-D3(BJ)": 8.77}}]}, "structures": {"about": "Positions in Å of the reacting groups and the atoms that hold them, with the vacuum along +z. The slab is periodic in its plane, so two bonded atoms may be printed a cell apart. The minima and saddles are r²SCAN+rVV10's.", "the path's start": "Ge40 -6.01 8.09 14.04; Ge42 -3.99 4.62 14.06; Ge43 -1.99 8.08 14.05; Ge49 -4.00 6.94 14.81; H67 -4.03 6.97 16.36; Zn73 -4.19 6.14 18.50; C74 -1.85 4.44 19.15; C75 -2.30 5.69 18.38; H76 -0.78 4.25 19.02; H77 -2.03 4.55 20.22; H78 -2.39 3.55 18.83; H79 -2.05 5.58 17.32; H80 -1.74 6.57 18.72; C81 -7.06 5.49 18.72; C82 -6.04 6.64 18.75; H83 -6.85 4.74 19.48; H84 -8.08 5.85 18.88; H85 -7.05 4.97 17.76; H86 -6.30 7.38 17.99; H87 -6.11 7.16 19.71", "the saddle": "Ge40 -5.97 8.06 14.05; Ge42 -4.00 4.63 14.07; Ge43 -2.02 8.07 14.06; Ge49 -3.99 6.92 14.95; H67 -4.57 7.28 16.72; Zn73 -3.37 6.64 17.59; C74 -2.23 4.66 19.36; C75 -1.83 5.74 18.34; H76 -1.35 4.18 19.79; H77 -2.81 5.08 20.18; H78 -2.83 3.88 18.90; H79 -1.23 5.31 17.54; H80 -1.21 6.50 18.82; C81 -6.01 6.12 18.56; C82 -5.21 7.39 18.26; H83 -5.46 5.45 19.22; H84 -6.97 6.34 19.04; H85 -6.23 5.57 17.65; H86 -5.82 8.12 17.73; H87 -4.85 7.89 19.17", "the path's end": "Ge40 -5.98 8.07 14.08; Ge42 -4.00 4.64 14.07; Ge43 -2.03 8.06 14.01; Ge49 -3.99 6.93 14.95; H67 -5.98 7.85 17.65; Zn73 -3.35 7.12 17.23; C74 -2.73 6.28 19.98; C75 -2.48 7.37 18.95; H76 -2.17 6.47 20.90; H77 -3.78 6.20 20.26; H78 -2.42 5.29 19.62; H79 -1.41 7.46 18.73; H80 -2.80 8.35 19.33; C81 -6.07 5.84 18.49; C82 -6.17 7.36 18.61; H83 -5.08 5.52 18.16; H84 -6.26 5.36 19.45; H85 -6.79 5.45 17.77; H86 -7.17 7.66 18.92; H87 -5.47 7.75 19.34"}, "run_times": ["search for the step's paths with the learned potential PET-MAD and D3(BJ) (87 atoms): 978 s on 16 vCPUs (Intel Xeon).", "first guesses at the step's saddles with the learned potential PET-MAD and D3(BJ) (87 atoms): 436 s on 16 vCPUs (AMD EPYC).", "searches for saddles and their ends with a learned potential, and not DFT, 3 runs (87 atoms): 23 to 61 s each on one shared H100.", "turning groups about their bonds, with no energies: 2 s on 4 vCPUs (Intel Xeon).", "relaxations with a learned potential, and not DFT, 2 runs (79 to 87 atoms): 22 to 27 s each on one shared H100.", "checks of the proposed structures with the learned potential PET-MAD and D3(BJ), 2 runs (87 atoms): 37 to 117 s each on 8 vCPUs (AMD EPYC, Intel Xeon).", "r²SCAN+rVV10 relaxation in our DFT code, with the learned potential PET-MAD choosing the steps, 9 runs (72 to 87 atoms): 35 to 280 s each on 16 vCPUs (AMD EPYC, Intel Xeon).", "r²SCAN+rVV10 single point in our DFT code, with a search for lower electronic states, 12 runs (72 to 87 atoms): 84 to 256 s each on 16 vCPUs (AMD EPYC, AMD EPYC 9755, Intel Xeon, Intel Xeon 6975P-C).", "r²SCAN+rVV10 relaxation of a molecule in our DFT code, with the learned potential PET-MAD choosing the steps, 3 runs (8 to 15 atoms): 26 to 37 s each on 8 vCPUs (AMD EPYC).", "r²SCAN+rVV10 single point of a molecule in our DFT code, with a search for lower electronic states, 3 runs (8 to 15 atoms): 25 to 40 s each on 8 vCPUs (AMD EPYC, AMD EPYC 9755).", "r²SCAN+rVV10 search for saddles and their ends in our DFT code, with the learned potential PET-MAD choosing the steps (87 atoms): 3,836 s on 16 vCPUs (Intel Xeon).", "search for the lowest product with the learned potential PET-MAD and D3(BJ) (87 atoms): 206 s on 16 vCPUs (AMD EPYC).", "rev-vdW-DF2 single point of a molecule in our DFT code, with a search for lower electronic states, 2 runs (8 to 15 atoms): 25 s each on 8 vCPUs (Intel Xeon).", "RPBE single point of a molecule in our DFT code, with a search for lower electronic states, 2 runs (8 to 15 atoms): 5 to 13 s each on 8 vCPUs (AMD EPYC, Intel Xeon).", "HSE06-D3(BJ) single point of a molecule in our DFT code, with a search for lower electronic states, 2 runs (8 to 15 atoms): 10 to 45 s each on 8 vCPUs (AMD EPYC, Intel Xeon).", "ωB97M-V single point of a molecule in our DFT code, with a search for lower electronic states, 2 runs (8 to 15 atoms): 75 to 111 s each on 8 vCPUs (AMD EPYC, Intel Xeon).", "rev-vdW-DF2 single point in our DFT code, with a search for lower electronic states (72 atoms): 56 s on 16 vCPUs (AMD EPYC).", "RPBE single point in our DFT code, with a search for lower electronic states (72 atoms): 53 s on 16 vCPUs (AMD EPYC).", "HSE06-D3(BJ) single point in our DFT code, with a search for lower electronic states (72 atoms): 20 s on one H200.", "ωB97M-V single point in our DFT code, with a search for lower electronic states (72 atoms): 49 s on one H200.", "rev-vdW-DF2 single points on 4 structures in our DFT code, with a search for lower electronic states (87 atoms): 574 s on 16 vCPUs (Intel Xeon).", "RPBE single points on 4 structures in our DFT code, with a search for lower electronic states (87 atoms): 486 s on 16 vCPUs (Intel Xeon).", "HSE06-D3(BJ) single points on 4 structures in our DFT code, with a search for lower electronic states (87 atoms): 98 s on one H100.", "ωB97M-V single points on 4 structures in our DFT code, with a search for lower electronic states (87 atoms): 233 s on one H100.", "r²SCAN+rVV10 force constants by finite differences in our DFT code, 5 runs (72 to 87 atoms): 253 to 4,066 s each on 16 vCPUs (AMD EPYC, Intel Xeon).", "r²SCAN+rVV10 force constants by finite differences in our DFT code, 2 runs (8 to 15 atoms): 201 to 472 s each on 8 vCPUs (Intel Xeon).", "single points of a molecule or a capped cluster in HSE06-D3(BJ), ωB97M-V, r²SCAN+rVV10, in a triple-zeta basis, in our DFT code, 7 runs (8 to 29 atoms): 10 to 76 s each on 8 vCPUs (AMD EPYC, AMD EPYC 9755, Intel Xeon).", "CCSD(T) of a molecule or a capped cluster in a triple-zeta basis, with MP2 in a quadruple-zeta one, in our DFT code (14 atoms): 41 s on 16 vCPUs (AMD EPYC 9755).", "CCSD(T) of a molecule or a capped cluster in a triple-zeta basis, with MP2 in a quadruple-zeta one, in our DFT code, 2 runs (8 to 15 atoms): 12 to 60 s each on 8 vCPUs (AMD EPYC, Intel Xeon).", "CCSD(T) of a molecule or a capped cluster in a triple-zeta basis, with MP2 in a quadruple-zeta one, in our DFT code, 4 runs (21 to 29 atoms): 140 to 497 s each on 32 vCPUs (AMD EPYC, Intel Xeon)."]}